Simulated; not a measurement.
{"formula": "Rb3PaSe8", "space_group": "I-42m", "property": "spin–orbit splittings at the band edges", "method": {"name": "r²SCAN with spin–orbit coupling", "program": "dft", "known_error": "In our tests on 11 semiconductors with no atom heavier than tellurium, r²SCAN's split-off energies were typically 5% under the measured ones (in Carrier and Wei, arXiv:cond-mat/0403409), while its gaps are usually too narrow, and its spin splittings have had only one test against measurement (Sakano et al., arXiv:1205.3005)."}, "notes": ["The bands, and so the gap, were made self-consistent with spin–orbit coupling, with no atom moved.", "Coordinates of k are in the reciprocal axes of the conventional cell.", "The remaining notes are on the crystal's structure and ground state.", "Few compounds of Pa have been made, so a missing competing phase is likelier than usual.", "The gap in r²SCAN+rVV10 is typically 20 to 30% too narrow, by our tests.", "With spin–orbit coupling a gap in r²SCAN+rVV10 is usually too narrow, so it needn't be nearer the real one than the gap without."], "structure": {"cell": {"a": 8.884, "c": 10.014}, "sites": [["Rb", "2a", 0, 0, 0], ["Rb", "4d", 0, 0.5, 0.25], ["Pa", "2b", 0, 0, 0.5], ["Se", "8i", 0.1427, 0.1427, 0.2827], ["Se", "8i", 0.2277, 0.2277, 0.4951]], "relaxed_in": "r²SCAN+rVV10", "starting_structure": "a calculated one from the Alexandria database"}, "values": {"r²SCAN_gap_without_the_coupling_eV": 1.44, "r²SCAN_gap_with_the_coupling_eV": 1.26, "valence_top_at": "zone-boundary point k = (0.5, 0.5, 0)", "conduction_bottom_at": "near k = (0.5, 0, 0.33)", "valence_spin_splitting_meV": 0, "valence_spin_splitting_coefficient_α_eV_Å": "under 0.05", "conduction_spin_splitting_meV": 23, "conduction_spin_splitting_coefficient_α_eV_Å": 0.13}, "ground_state": {"method": "r²SCAN+rVV10", "program": "dft", "energy_above_hull_meV_per_atom": 0, "magnetic_order": "none"}, "notes_on_the_results": {"notes": ["Without the coupling, neither edge is a threefold level that lies clear of the other bands, so no split-off energy is given.", "Spins at the valence edge: the band's two branches lie within 1 meV of each other. Near the zone-boundary point k = (0.5, 0.5, 0) they have no splitting that is linear in k, or one with a coefficient under 0.05 eV Å. The fit gives about 0.049, which is too small to be resolved here.", "Spins at the conduction edge: the band's two branches lie 23 meV apart. The edge lies 0.105 Å⁻¹ from the zone-boundary point k = (0.5, 0, 0.5), where time reversal makes them meet, and 6.4 meV lower than the band there. Near that point they part by 2αk, with a linear coefficient α of 0.13 eV Å along [0 0 1] and next to nothing across it. The spins keep mostly to one axis, roughly along [1 0 2]. Their component along it makes up 100% of their squared length, with each direction of k weighted by its splitting squared. The points that are equivalent to it, or nearly, have other axes, and over them all the share is 87%. Rashba's pattern makes up 7% of the spins' squared length, with the same weights."]}, "run_times": {"this_property": ["r²SCAN single point, 2 runs (12 atoms): 12 s (3×3×3 k-mesh) and 26 s (5×5×5 k-mesh) on 4 vCPUs (Intel Xeon).", "r²SCAN single point with band energies, 3 runs (12 atoms, 3×3×3 k-mesh): from 34 s (bands at 28 k-points) to 38 s (bands at 37 k-points) on 4 vCPUs (Intel Xeon), summing to 1.8 min.", "r²SCAN+SOC single point with band energies (12 atoms, 3×3×3 k-mesh, with a search for the band edges over many further k-points): 49 s on 16 vCPUs (Intel Xeon).", "Together these used 23 vCPU-minutes."]}}